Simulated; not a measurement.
{"formula": "Ba2Pd6AlAs", "space_group": "R-3m", "property": "orbital make-up of the electronic states", "method": {"name": "r²SCAN, with Löwdin's projections of the states", "program": "our DFT code", "known_error": "In our tests on 61 crystals, our DFT code and VASP agreed within 0.05 eV on a centre and 1 point on a share nine times in ten, but another choice of orbitals often changes a share by 10 to 60% of itself, and typically moves a centre by 0.1 eV, or by 0.3 for an early metal's d and 0.7 for a metal's p."}, "notes": ["Our DFT code projects the states on free atoms' orbitals, made orthogonal by Löwdin's method, and our own script averages over energy, so counts and shares are approximate.", "A shell's centre is the mean energy of the middle 80% of its filled states, over all its element's atoms, and its marks are the means around their 10% and 90% points. Its count includes its share of the bonds, so a formally empty shell has one too.", "Energies are from the Fermi level, and states are counted down to −12 eV, or −17 for Ba 5p, Al 3p, As 4s and As 4p. A shell may have gaps between its marks, so its centre is a mean and needn't be a level. Weight in a distant band can pull a mark far out, and the centre too.", "Densities of states are of both spins, and are converged to about 5%, except beside narrow peaks and in dips. Those at the Fermi level are averaged over about 0.1 eV, so beside a steep edge they take in its tail.", "The rest of the states lies in shells that aren't named, such as most elements' outer s, or in no orbital, as between the atoms. Most metals' empty p shells aren't projected on, so their neighbours' counts and shares take in part of that weight.", "The empty d shell of Ba is projected on for the shares, and not for the counts.", "The d shell of Ba is wide enough to take in part of the neighbours' states, so its weight at the Fermi level can be too high.", "These states are calculated without spin–orbit coupling, which would split Ba 5p."], "caution": "Some of these results are doubtful; see the notes after them.", "values": {"filled_shells": {"Ba 5p": {"electrons_per_atom": 6.0, "centre_eV": -13.43, "lower_mark_eV": -13.6, "upper_mark_eV": -13.1}, "Pd 4d": {"electrons_per_atom": 9.5, "centre_eV": -2.49, "lower_mark_eV": -4.1, "upper_mark_eV": -1.2}, "Al 3p": {"electrons_per_atom": 2.2, "centre_eV": -2.4, "lower_mark_eV": -4.7, "upper_mark_eV": -0.5}, "As 4s": {"electrons_per_atom": 1.5, "centre_eV": -11.74, "lower_mark_eV": -11.9, "upper_mark_eV": -7.6}, "As 4p": {"electrons_per_atom": 3.9, "centre_eV": -3.47, "lower_mark_eV": -5.7, "upper_mark_eV": -0.3}}, "states_at_the_fermi_level_per_eV_per_atom": 0.11, "mean_states_per_eV_per_atom_in_ranges_from_the_fermi_level": {"−1.5 to 0 eV": 0.9, "−0.3 to 0 eV": 0.72, "0 to 0.3 eV": 0.044, "0 to 1.5 eV": 0.3}, "shares_at_the_fermi_level_percent": {"Pd 4d": 56, "As 4p": 18, "Ba 5d": 9, "Al 3p": 4, "the rest": 13}, "states_at_the_fermi_level_per_eV_per_atom_of_its_element": {"Ba 5d": 0.05, "Pd 4d": 0.1, "Al 3p": 0.038, "As 4s": 0.001, "As 4p": 0.19}}, "structure": {"cell": {"a": 6.682, "c": 17.016}, "sites": [["Ba", "6c", 0, 0, 0.2838], ["Pd", "18h", 0.1356, 0.8644, 0.1142], ["Al", "3a", 0, 0, 0], ["As", "3b", 0, 0, 0.5]], "relaxed_in": "r²SCAN", "starting_structure": "a calculated one from the Alexandria database"}, "ground_state": {"method": "r²SCAN", "program": "our DFT code", "energy_above_hull_meV_per_atom": 68, "magnetic_order": "none"}, "notes_on_the_results": {"notes": ["Averaged over about 0.1 eV, the curve that gives the ranges' means has 0.451 at its own Fermi level, so the figures at the Fermi level depend much on how the states are smeared and sampled.", "Within 1.5 eV of the Fermi level the density of states, per eV and atom and averaged over about 0.1 eV, is highest (2.49) at the lower end of that range. Within 1.5 eV of the Fermi level it is lowest (0.042) at +0.20 eV.", "The remaining notes are on the crystal's structure and ground state.", "The ground state's bands, in r²SCAN, touch or overlap only slightly, and that functional can close a real gap."]}, "run_times": {"this_property": ["Our DFT code, r²SCAN single point with density of states, 2 runs (10 atoms, 7×7×7 k-mesh, 12×12×12 k-mesh for the density of states): 20 to 25 s each on 16 vCPUs (AMD EPYC).", "Of these, the runs added for the analysis of the shells (methods run: r²SCAN) used 5.3 vCPU-minutes.", "Of these, the runs added for the analysis of the Fermi level (methods run: r²SCAN) used 6.7 vCPU-minutes.", "A calculation may also rest on runs that weren't added for it."]}}